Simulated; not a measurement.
{"formula": "CdSiP2", "space_group": "I-42d", "property": "point defect", "of": {"defect": "Ce on Cd's site"}, "method": {"name": "r²SCAN supercell at one k-point, searched from several starting structures in PBEsol, corrected for its size, and set against HSE06's band edges, with the energies of the states that are stable or nearly so from a larger supercell of 96 atoms", "program": "VASP 6.6.1, with our DFT code for the band edges and the permittivity, and pydefect 0.10.1 for the correction", "known_error": "Levels of a 4f shell weren't checked against measurement, but in r²SCAN Eu's lay 1.1 and 2.9 eV nearer the valence band, in two crystals, than an empirical model of spectra puts them; formation energies were 0.5 eV off for Schottky and Frenkel pairs, nearly all in halides, and a like calculation of neutral oxygen vacancies was 0.8 eV off; those tests had no larger supercell."}, "notes": ["Charges from +2 to −4 were calculated, in a supercell of 48 atoms whose images lie 10.4 Å apart. There, at one mean-value k-point, away from Γ, VASP relaxed 31 defect structures with PBEsol, and then, with r²SCAN, the best at each charge that the defect held. A relaxation stops, often at its first step in the second functional, once it is predicted to gain under 4 meV more in the first or 8 meV in the second, and that gain is counted. One that runs out of steps may have up to 50 meV left. The size correction (after Kumagai and Oba) uses a static permittivity of 11.8 to 12.3 by axis.", "Where Ce has a partly filled d or f shell, its levels are less sure, since r²SCAN misplaces such a shell. Spin–orbit coupling is left out, though it is strong in the f shell of Ce.", "The remaining notes are on the crystal's structure and ground state.", "The gap in r²SCAN is typically 20 to 30% too narrow, by our tests."], "values": {"host_band_gap_eV": 2.01, "stable_charges": [1, 0], "transition_levels": [{"charges": "+1/0", "above_valence_band_eV": 1.93, "below_conduction_band_eV": 0.08}], "formation_energy_with_fermi_level_at_valence_band_top_eV": {"+2": 0.86, "+1": 0.74, "0": 2.67, "-1": 4.93, "-2": 7.31}, "formation_energy_with_fermi_level_in_mid_gap_eV": 1.75, "growth_for_these_energies": {"favours_the_defect": "most", "chemical_potentials_from_elements_at_0_K_eV": {"Ce": -3.17, "Cd": -0.43}, "in_equilibrium_with": ["solid SiP from the Materials Project", "solid CeP from the Materials Project"]}, "unpaired_electrons": {"+1": 1, "0": 2}}, "structure": {"cell": {"a": 5.694, "c": 10.482}, "sites": [["Cd", "4a", 0, 0, 0], ["Si", "4b", 0, 0, 0.5], ["P", "8d", 0.2962, 0.25, 0.125]], "relaxed_in": "r²SCAN", "starting_structure": "a calculated one from the Open Quantum Materials Database"}, "ground_state": {"method": "r²SCAN", "program": "our DFT code", "energy_above_hull_meV_per_atom": 0, "magnetic_order": "none"}, "notes_on_the_results": {"notes": ["Aligned by the mean electrostatic potential, HSE06's valence-band top lies 0.30 eV below r²SCAN's, and its conduction-band bottom 0.10 eV above r²SCAN's, whose gap is 1.61 eV with the supercell's settings. Unless it is said below, a deep level stays put while those edges move, so its depth changes by that edge's shift.", "With r²SCAN, VASP also relaxed the states that are stable or nearly so in a larger supercell, of 96 atoms whose images lie 13.2 Å apart, and corrected them likewise. That changed their energies by +0.03 eV at +2, +0.03 eV at +1, +0.17 eV at 0 and +0.26 eV at −1. The results include those changes, while the structures and any other state's energy are the first cell's. Counting from the valence-band top, the first cell alone gave (+1/0) at 1.79 eV. A still larger cell might move (+1/0) by up to as much again, either way.", "No negative state was found to be stable in the gap (though the crossing (0/−1) lies only 0.25 eV inside the conduction band).", "At a charge of +1, with one unpaired electron and 96% of the atoms' spin on one Ce, it has 4 P at 2.78 Å, where Cd had 4 P at 2.57 Å. At a charge of 0, with two unpaired electrons and 85% of the atoms' spin on one Ce, it has 4 P at 2.76 to 2.88 Å, where Cd had 4 P at 2.57 Å, and lies 0.7 Å off the site.", "At a charge of −2, where it isn't stable, the last carriers may be the band's own, which only so small a cell holds near the defect. Each charge's spin was chosen in PBEsol, at a k-point that splits degenerate levels, so a higher one may be the true one. Only the nearest neighbours are listed, so longer bonds may be left out."]}, "run_times": {"this_property": ["Our DFT code, r²SCAN single point (8 atoms, 75 k-points): 7 s on 4 vCPUs (AMD EPYC).", "Our DFT code, HSE06 single point with band energies (8 atoms, 75 k-points, bands at 3 k-points): 36 s on 16 vCPUs (AMD EPYC).", "Our DFT code, r²SCAN single point with band energies (8 atoms, 5×5×5 k-mesh, bands at 4 k-points): 8 s on 4 vCPUs (AMD EPYC).", "Our DFT code, r²SCAN DFPT Γ-point phonons, permittivity and Born charges with their ground state (8 atoms, 5×5×5 k-mesh, further k-points of its own for the field's response): 20 s on 16 vCPUs (AMD EPYC).", "pydefect, finite-size charge corrections, 34 runs: 2 to 3 s each on 4 vCPUs, summing to 76 s.", "Its runs, timed or not, include those on the perfect crystal, and any on an element, but not those behind its hull of competing phases."]}}